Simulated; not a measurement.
{"formula": "CdZn3Se4", "space_group": "P-43m", "property": "point defect", "of": {"defect": "Se on Cd's site"}, "method": {"name": "r²SCAN supercell at one k-point, searched from several starting structures in PBEsol, corrected for its size, and set against HSE06's band edges", "program": "VASP 6.6.1, with our DFT code for the band edges and the permittivity, and pydefect 0.10.1 for the correction", "known_error": "This sort of defect wasn't checked systematically, but donors' levels deeper than 0.1 eV were 0.4 eV from measured ones on average, and anion vacancies' 0.6 eV; formation energies were 0.5 eV off for Schottky and Frenkel pairs, nearly all in halides, and a like calculation of neutral oxygen vacancies was 0.8 eV off."}, "notes": ["The remaining notes are on the crystal's structure and ground state.", "The gap in r²SCAN is typically 20 to 30% too narrow, by our tests."], "caution": "Some of these results are doubtful; see the notes after them.", "structure": {"cell": {"a": 5.783}, "sites": [["Cd", "1a", 0, 0, 0], ["Zn", "3c", 0, 0.5, 0.5], ["Se", "4e", 0.2615, 0.2615, 0.2615]], "relaxed_in": "r²SCAN", "starting_structure": "a calculated one from the Materials Project"}, "values": {"host_band_gap_eV": 2.1, "stable_charges": [2, 1, 0, -2], "further_charges_may_be_stable": true, "transition_levels": [{"charges": "+2/+1", "above_valence_band_eV": 0.29, "below_conduction_band_eV": 1.81}, {"charges": "+1/0", "above_valence_band_eV": 0.66, "below_conduction_band_eV": 1.44}, {"charges": "0/-2", "above_valence_band_eV": 1.8, "below_conduction_band_eV": 0.3}], "formation_energy_with_fermi_level_at_valence_band_top_eV": {"+2": 0.72, "+1": 1.01, "0": 1.67, "-1": 3.52, "-2": 5.26}, "formation_energy_with_fermi_level_in_mid_gap_eV": 1.67, "growth_for_these_energies": {"favours_the_defect": "most", "chemical_potentials_from_elements_at_0_K_eV": {"Se": 0.0, "Cd": -1.53}, "in_equilibrium_with": ["the phases into which the crystal would decompose, in its place", "elemental Se", "solid CdSe from the Materials Project"]}, "opposite_growth": {"chemical_potentials_from_elements_at_0_K_eV": {"Se": -1.53, "Cd": 0.0}, "in_equilibrium_with": ["the phases into which the crystal would decompose, in its place", "elemental Cd", "solid CdSe from the Materials Project"], "adds_to_formation_energy_eV": 3.06}, "unpaired_electrons": {"+2": 0, "+1": 1, "0": 0, "-2": 0}, "capture_of_a_carrier": {"charge_before": 1, "captures": "electron", "zero_phonon_line_eV": 1.44, "relaxation_energy_eV": 0.55, "mean_phonon_energy_meV": 21, "huang_rhys_factor": null, "classical_barrier_to_nonradiative_capture_eV": 0.35, "emission_peak_if_radiative_eV": 0.88, "emission_width_at_300_K_eV": 0.41}}, "ground_state": {"method": "r²SCAN", "program": "our DFT code", "energy_above_hull_meV_per_atom": 14, "magnetic_order": "none"}, "notes_on_the_results": {"notes": ["Charges from +4 to −2 were calculated, in a supercell of 48 atoms whose images lie 10.0 Å apart. There, at one mean-value k-point, away from Γ, VASP relaxed 27 defect structures with PBEsol, and then, with r²SCAN, the best at each charge that the defect held. A relaxation stops, often at its first step in the second functional, once it is predicted to gain under 4 meV more in the first or 8 meV in the second, and that gain is counted. One that runs out of steps may have up to 50 meV left. The size correction (after Kumagai and Oba) uses a static permittivity of 9.7.", "Aligned by the mean electrostatic potential, HSE06's valence-band top lies 0.32 eV below r²SCAN's, and its conduction-band bottom 0.21 eV above r²SCAN's, whose gap is 1.57 eV with the supercell's settings. Unless it is said below, a deep level stays put while those edges move, so its depth changes by that edge's shift.", "The level (0/−2) takes more than one electron at once, but there the charge −1 lies 0.05 eV higher, so near that a negative U isn't shown.", "At a charge of +2, it has 4 Se at 2.58 to 2.62 Å, where Cd had 4 Se at 2.62 Å. At a charge of +1, with one unpaired electron and 80% of the atoms' spin on two Se, it has 4 Se at 2.57 to 3.06 Å, where Cd had 4 Se at 2.62 Å, and lies 0.5 Å off the site. At a charge of 0, it has 3 Se at 2.57 Å, where Cd had 4 Se at 2.62 Å (of which 1 Se is now 3.34 Å away), and lies 0.9 Å off the site. At a charge of −2, it has 1 Se at 2.36 Å and 1 Zn at 2.39 Å, where Cd had 4 Se at 2.62 Å (of which 3 Se are now 2.97 to 3.65 Å away), and lies 1.7 Å off the site, and one Se atom has moved 1.0 Å away from the defect's site.", "These energies put the crystal 14 meV per atom above its competing phases of other formulas, which is within the functional's error, so it is taken as level with them, which narrows the chemical potentials' range or fixes them.", "At a charge of +1 the defect can capture an electron from the conduction-band bottom, which frees 1.44 eV. The atoms then move, by 11.0 amu^½ Å in mass-weighted distance, and give 0.55 eV to phonons, so the emission peaks at 0.88 eV. Of that relaxation, 0.10 eV is the correction for the cell's size, mostly for the ions' polarisation beyond it. The motion and its forces are only those within the cell. By the forces that set off that motion, the phonons' mean energy is 21 meV, and so the Huang–Rhys factor is 27. That makes the band 0.25 eV wide at half its height in the cold, and 0.41 eV at 300 K. The two states' parabolas cross 0.35 eV up, which is the classical barrier to capture without light. Any error in HSE06's gap passes into these energies. Stiff modes rule the phonons' mean energy, and far softer ones the atoms' motion, so that Huang–Rhys factor can't be trusted. In our tests in GaN, this method's emission peaks were 0.15 to 0.9 eV too low.", "That near the valence-band top, and at so high a charge, (+2/+1) may not lie in the gap at all, given the error of the correction for the cell's size.", "These numbers aren't settled, and are only for information. With the Fermi level at the valence-band top, the formation energy came out at 1.45 eV at a charge of +3.", "The level (+2/+1) lies inside r²SCAN's own valence band, and would leave the gap if it moved with that edge to HSE06's. Only the nearest neighbours are listed, so longer bonds may be left out.", "The remaining notes are on the crystal's structure and ground state.", "Learned potentials relaxed some other structures of this formula and put them higher, and DFT didn't calculate them, so one may still be lower."]}, "run_times": {"this_property": ["Our DFT code, r²SCAN single point (8 atoms, 54 k-points): 6 s on 4 vCPUs (Intel Xeon).", "Our DFT code, HSE06 single point (8 atoms, 54 k-points): 16 s on 16 vCPUs (Intel Xeon).", "Our DFT code, r²SCAN single point with band energies (8 atoms, 5×5×5 k-mesh, bands at 4 k-points): 6 s on 4 vCPUs (Intel Xeon).", "Our DFT code, r²SCAN DFPT Γ-point phonons, permittivity and Born charges with their ground state (8 atoms, 5×5×5 k-mesh, 7×7×7 k-mesh for the density and further k-points of its own for the field's response): 54 s on 16 vCPUs (Intel Xeon).", "pydefect, finite-size charge corrections, 27 runs: 2 to 5 s each on 4 vCPUs, summing to 71 s.", "Its runs, timed or not, include those on the perfect crystal, and any on an element, but not those behind its hull of competing phases."]}}